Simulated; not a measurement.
{"formula": "Ni2Pt", "space_group": "I4_1/amd", "property": "Bader charges", "method": {"name": "r²SCAN, with Bader's analysis of the density", "program": "our DFT code", "known_error": "In our tests on over 100 crystals, our DFT code's and VASP's mean charges of an element differed by 0.01 e in the median, and by about 0.3 e at most, in perchlorates, where our DFT code's match a calculation with all the electrons."}, "notes": ["Sites are numbered by element in the order of the structure's list, and are given only where an element's atoms differ by 0.05 e or more.", "A Bader charge is not an oxidation state: in a salt it's usually smaller, and in an alloy it also counts how the atoms share the space.", "Our own script averages the atoms' charges, and gives any maximum of the density on a bond between two like atoms of a non-metal or metalloid to those atoms.", "Electrons between the atoms, as in an electride, count as an atom's unless the density has a maximum there.", "The values leave out spin–orbit coupling.", "The remaining notes are on the crystal's structure and ground state.", "r²SCAN can give a metal moments that are too large, or that the real one lacks, and can choose the wrong order."], "values": {"mean_charges_e": {"Ni": 0.28, "Pt": -0.57}, "charges_of_unlike_sites_e": {"Ni1": 0.26, "Ni2": 0.31}, "mean_basin_volumes_Å3": {"Ni": 10.2, "Pt": 16.5}}, "structure": {"origin_choice": 2, "cell": {"a": 3.654, "c": 22.154}, "sites": [["Ni", "8e", 0, 0.25, 0.1251], ["Ni", "8e", 0, 0.25, 0.2939], ["Pt", "8e", 0, 0.25, 0.7945]], "relaxed_in": "r²SCAN", "starting_structure": "a calculated one from the Alexandria database"}, "ground_state": {"method": "r²SCAN", "program": "our DFT code", "energy_above_hull_meV_per_atom": 5, "magnetic_order": "ferromagnetic"}, "run_times": {"this_property": ["Our DFT code, r²SCAN single point with Bader charges (12 atoms, 675 k-points, spin-polarised): 42 s on 16 vCPUs (AMD EPYC)."]}}